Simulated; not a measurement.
{"material": "amorphous Hf₁O₁.₇₁N₀.₁₉ on monolayer WSe₂", "family": "amorphous insulators on monolayer channels", "design": {"channel": "WSe2", "host": "Hf", "guest": null, "share": 0.3, "nitrogen": 0.1}, "what": "one periodic stack of amorphous Hf₁O₁.₇₁N₀.₁₉ and monolayer WSe₂, with two interfaces", "formula": "Hf41W12H8N8O74Se24", "method": "A stack is periodic, with one perfect trigonal prismatic sheet of 12 formula units between the two faces of a film of the insulator. The film was melted and quenched alone by the learned potential PET-MAD, with every mass set to 25 u, and four hydrogens on each face, which extra anions balance (two H₂O in an oxide). Restraints kept it within 21 Å, the anions apart, and each hydrogen on an anion near its face. That potential, with D3's dispersion, laid the sheet on the film and set the stack's height. Then r²SCAN+rVV10 relaxed its atoms for up to about eight steps at Γ, and r²SCAN at one other k-point lined up the sheet and the film's middle by the potentials at their atoms. The insulator's edges are medians over 6 cells of the glass alone, which PET-MAD quenched and r²SCAN relaxed. They are from PBE0 with 1/ε∞ of exact exchange, in one snapshot of PET-MAD's zero-point and 300 K vibrations. The sheet is cut from the 2H crystal, as r²SCAN+rVV10 relaxes that. Its edges are the free sheet's in HSE06, each moved as spin–orbit coupling moves r²SCAN's. The code is our DFT code, but for the crystal, the spin–orbit shifts and the glass's ε∞, which are VASP's.", "check_against_measurements": {"summary": "This method failed its check, against 20 barriers for holes by photoemission on MoS₂ and WS₂ of one or more layers. A change of insulator was 1.31 eV off (root mean square), where 0.5 was allowed and predicting no change gives 1.28. The values were 1.0 eV off, and the worst, one each of TiO₂ and ZnO, 2.5 eV. Three changes of channel on silica were 0.95 eV off, against 0.57. Six conduction edges by internal photoemission were from 0.4 eV too low to 1.4 eV too high. These figures are from before hydrogen was tethered to the anions in the melt. The channel's gap, which the barrier for electrons subtracts, is unchecked, as are the density, the permittivity and the bonds.", "properties": {}}, "caveats": ["The barriers rest on the dipoles of the film's faces, which the potential and the assumed amount of hydrogen set, and the standard errors leave that out. The potential feels no long-range field, and nothing keeps a film unpolarised. So a stack's barriers are for the film's middle, between faces whose own can differ by 2 eV. An insulator that is grown on a sheet may meet it quite differently, and its screening of the sheet's gap isn't included.", "A stack has a gap if r²SCAN gives it over 0.3 eV at its one k-point. The others are averaged in, and the mean is unsound if they are the majority.", "By our own rule, a cell is partly crystallised if its cations' strongest Bragg peak is over half a perfect crystal's. Glassy ones have 0.15 to 0.4 of it, and some lie between.", "The hybrid's gaps of these glasses can miss those of real films by about 2 eV either way. Silica's is 9.9 eV against a measured 8.9 (Afanas'ev and Stesmans, 2000).", "The quick quench leaves defects in some films, such as molecules of water, or silicon with under four anions."], "this_stack": {"electron_barrier_ev": 1.802, "hole_barrier_ev": 1.731, "r2scan_gap_at_one_k_point_ev": 2.215}, "mean_of_all_stacks": {"electron_barrier_ev": 1.568, "hole_barrier_ev": 1.964, "percent_with_a_gap": 100.0}, "partly_crystallised": false, "strongest_bragg_peak_of_the_cations": 0.335, "closest_pair_across_without_hydrogen": {"atoms": "Se–O", "angstrom": 3.14}, "hydrogens_on_no_anion": 0, "quench_ps": 14.7, "structure_from_learned_potential": {"lattice_angstrom": [[11.424, 0.0, 0.0], [-5.712, 9.894, 0.0], [0.0, 0.0, 25.182]], "sites_fractional": [["W", 0.1612, 0.6694, 0.0702], ["Se", 0.8262, 0.3351, 0.0043], ["Se", 0.8268, 0.3364, 0.1368], ["W", 0.3272, 0.0037, 0.0709], ["Se", 0.9938, 0.6695, 0.0045], ["Se", 0.9922, 0.6683, 0.1346], ["W", 0.1603, 0.171, 0.0706], ["Se", 0.8265, 0.8364, 0.0043], ["Se", 0.8271, 0.836, 0.1368], ["W", 0.3275, 0.5032, 0.0706], ["Se", 0.9933, 0.1693, 0.0045], ["Se", 0.9936, 0.1703, 0.137], ["W", 0.4943, 0.8361, 0.0709], ["Se", 0.1607, 0.5025, 0.0046], ["Se", 0.1603, 0.503, 0.1364], ["W", 0.4936, 0.3372, 0.071], ["Se", 0.1611, 0.0037, 0.0046], ["Se", 0.1598, 0.0041, 0.1361], ["W", 0.6602, 0.6693, 0.0707], ["Se", 0.3275, 0.3367, 0.0045], ["Se", 0.327, 0.3373, 0.1369], ["W", 0.8276, 0.003, 0.071], ["Se", 0.4941, 0.67, 0.0046], ["Se", 0.494, 0.6695, 0.1368], ["W", 0.6605, 0.1698, 0.0711], ["Se", 0.3281, 0.8374, 0.0048], ["Se", 0.3273, 0.8362, 0.1363], ["W", 0.8247, 0.5011, 0.0701], ["Se", 0.4932, 0.1702, 0.0056], ["Se", 0.4937, 0.1701, 0.137], ["W", 0.993, 0.8372, 0.07], ["Se", 0.6592, 0.5025, 0.0042], ["Se", 0.6604, 0.503, 0.1369], ["W", 0.9932, 0.3359, 0.0705], ["Se", 0.661, 0.0027, 0.0053], ["Se", 0.6608, 0.0031, 0.137], ["Hf", 0.1787, 0.0217, 0.6033], ["Hf", 0.8438, 0.4539, 0.3865], ["O", 0.1026, 0.0949, 0.544], ["Hf", 0.0972, 0.2333, 0.7059], ["O", 0.1265, 0.8114, 0.7918], ["N", 0.87, 0.9363, 0.4821], ["O", 0.8887, 0.7995, 0.2913], ["Hf", 0.8886, 0.9926, 0.5596], ["O", 0.8387, 0.492, 0.724], ["Hf", 0.6259, 0.1273, 0.3653], ["O", 0.6577, 0.0003, 0.7692], ["Hf", 0.3915, 0.3277, 0.5357], ["O", 0.8816, 0.3123, 0.6604], ["Hf", 0.0205, 0.7419, 0.3174], ["O", 0.1672, 0.1355, 0.6591], ["Hf", 0.5389, 0.0864, 0.5131], ["O", 0.4771, 0.6305, 0.6192], ["O", 0.1403, 0.644, 0.4884], ["N", 0.518, 0.4831, 0.4818], ["N", 0.308, 0.0031, 0.6698], ["O", 0.3696, 0.1475, 0.5713], ["O", 0.9352, 0.1199, 0.2979], ["O", 0.7255, 0.8868, 0.6122], ["Hf", 0.2618, 0.7783, 0.5373], ["Hf", 0.9888, 0.239, 0.362], ["N", 0.5946, 0.1186, 0.8907], ["O", 0.6568, 0.7867, 0.3074], ["O", 0.0772, 0.4431, 0.5654], ["O", 0.0477, 0.5521, 0.7826], ["O", 0.8245, 0.2721, 0.3524], ["O", 0.5425, 0.5047, 0.2729], ["Hf", 0.643, 0.3398, 0.7357], ["N", 0.4981, 0.302, 0.6748], ["O", 0.5786, 0.4636, 0.7606], ["O", 0.0167, 0.0697, 0.3837], ["Hf", 0.7409, 0.4673, 0.52], ["O", 0.1663, 0.3823, 0.3322], ["O", 0.2838, 0.2363, 0.2691], ["Hf", 0.9074, 0.7659, 0.4526], ["Hf", 0.4928, 0.3419, 0.4245], ["O", 0.4406, 0.9532, 0.5816], ["O", 0.2926, 0.7127, 0.7353], ["O", 0.0349, 0.252, 0.4483], ["O", 0.0318, 0.724, 0.3969], ["Hf", 0.6302, 0.6406, 0.7875], ["Hf", 0.4979, 0.1369, 0.633], ["O", 0.1861, 0.9331, 0.3358], ["Hf", 0.3776, 0.4332, 0.3166], ["O", 0.1409, 0.8218, 0.5865], ["Hf", 0.8542, 0.9432, 0.3331], ["O", 0.7311, 0.2536, 0.7835], ["O", 0.4103, 0.7136, 0.5287], ["O", 0.0224, 0.4578, 0.4026], ["O", 0.7446, 0.6491, 0.6408], ["O", 0.6333, 0.1675, 0.6899], ["O", 0.9496, 0.8011, 0.7016], ["Hf", 0.3388, 0.1209, 0.3209], ["O", 0.5472, 0.768, 0.4295], ["O", 0.8673, 0.3825, 0.5007], ["O", 0.1047, 0.9278, 0.4545], ["O", 0.2613, 0.5223, 0.4295], ["O", 0.3491, 0.9341, 0.4845], ["O", 0.5862, 0.4347, 0.5745], ["O", 0.3512, 0.2721, 0.3635], ["O", 0.5096, 0.9649, 0.3204], ["O", 0.819, 0.6932, 0.8073], ["Hf", 0.4259, 0.5936, 0.4721], ["Hf", 0.5296, 0.8275, 0.5953], ["O", 0.4872, 0.6822, 0.8085], ["N", 0.7257, 0.996, 0.3744], ["O", 0.6368, 0.9623, 0.5281], ["Hf", 0.5458, 0.4961, 0.6403], ["O", 0.274, 0.4357, 0.5222], ["Hf", 0.2331, 0.7314, 0.8119], ["Hf", 0.8134, 0.8536, 0.6778], ["Hf", 0.5604, 0.0885, 0.8124], ["O", 0.852, 0.4951, 0.5913], ["Hf", 0.0922, 0.1051, 0.4601], ["Hf", 0.6908, 0.6307, 0.3224], ["N", 0.2203, 0.2368, 0.7571], ["O", 0.3001, 0.2246, 0.4657], ["O", 0.5597, 0.275, 0.4911], ["O", 0.4058, 0.0789, 0.3901], ["Hf", 0.7024, 0.9448, 0.4533], ["Hf", 0.3246, 0.1679, 0.721], ["O", 0.797, 0.5473, 0.4448], ["O", 0.1629, 0.4282, 0.6706], ["O", 0.0672, 0.6593, 0.674], ["O", 0.4204, 0.8911, 0.8099], ["Hf", 0.5221, 0.8154, 0.3498], ["Hf", 0.7918, 0.1609, 0.724], ["Hf", 0.1994, 0.5764, 0.3576], ["O", 0.3817, 0.6183, 0.3234], ["O", 0.8923, 0.0574, 0.7008], ["Hf", 0.9286, 0.6893, 0.6123], ["O", 0.1952, 0.6581, 0.8828], ["O", 0.5291, 0.1928, 0.2927], ["Hf", 0.9478, 0.6861, 0.759], ["O", 0.6431, 0.3189, 0.3879], ["Hf", 0.2442, 0.8911, 0.4124], ["O", 0.827, 0.5584, 0.3265], ["O", 0.9597, 0.8955, 0.6091], ["O", 0.1338, 0.8198, 0.2398], ["O", 0.2827, 0.6937, 0.6095], ["O", 0.9013, 0.1651, 0.5694], ["O", 0.4679, 0.1766, 0.7755], ["N", 0.6482, 0.7524, 0.7238], ["O", 0.9797, 0.3015, 0.749], ["Hf", 0.0171, 0.4689, 0.7026], ["Hf", 0.0873, 0.4423, 0.4811], ["Hf", 0.8713, 0.3175, 0.579], ["O", 0.5327, 0.5137, 0.374], ["O", 0.4855, 0.8664, 0.6717], ["O", 0.0959, 0.6196, 0.3058], ["Hf", 0.5095, 0.8106, 0.7494], ["O", 0.3148, 0.7723, 0.3841], ["Hf", 0.2743, 0.8072, 0.669], ["O", 0.3476, 0.3785, 0.6093], ["O", 0.8648, 0.6819, 0.5313], ["O", 0.6302, 0.0874, 0.4451], ["O", 0.8033, 0.7707, 0.3899], ["Hf", 0.2668, 0.5011, 0.5991], ["O", 0.6557, 0.208, 0.5756], ["H", 0.194, 0.2052, 0.2554], ["H", 0.0789, 0.7937, 0.2075], ["H", 0.5745, 0.2867, 0.282], ["H", 0.1851, 0.7733, 0.2373], ["H", 0.1968, 0.6097, 0.9136], ["H", 0.9976, 0.4741, 0.8052], ["H", 0.5443, 0.0435, 0.9174], ["H", 0.6627, 0.2034, 0.9098]]}, "structure_after_r2scan": {"lattice_angstrom": [[11.424, 0.0, 0.0], [-5.712, 9.894, 0.0], [0.0, 0.0, 25.182]], "sites_fractional": [["W", 0.1432, 0.6826, 0.0759], ["Se", 0.8089, 0.3483, 0.0101], ["Se", 0.8092, 0.3494, 0.1429], ["W", 0.3099, 0.0168, 0.0766], ["Se", 0.976, 0.6827, 0.0097], ["Se", 0.9744, 0.6803, 0.1415], ["W", 0.143, 0.1846, 0.0764], ["Se", 0.8097, 0.8499, 0.0102], ["Se", 0.8101, 0.8495, 0.1432], ["W", 0.3099, 0.5168, 0.0765], ["Se", 0.976, 0.183, 0.0101], ["Se", 0.9767, 0.1838, 0.1433], ["W", 0.4777, 0.8494, 0.0765], ["Se", 0.1429, 0.5158, 0.01], ["Se", 0.1431, 0.5167, 0.1428], ["W", 0.4763, 0.3501, 0.0769], ["Se", 0.1433, 0.0171, 0.0102], ["Se", 0.1429, 0.0184, 0.142], ["W", 0.6435, 0.6829, 0.0766], ["Se", 0.3102, 0.3504, 0.0102], ["Se", 0.3098, 0.351, 0.1431], ["W", 0.8104, 0.0165, 0.0769], ["Se", 0.477, 0.683, 0.0101], ["Se", 0.477, 0.6828, 0.1431], ["W", 0.6425, 0.1823, 0.0769], ["Se", 0.3107, 0.8503, 0.01], ["Se", 0.3113, 0.8492, 0.1419], ["W", 0.8082, 0.515, 0.0759], ["Se", 0.4761, 0.1835, 0.0107], ["Se", 0.476, 0.1831, 0.1434], ["W", 0.976, 0.8496, 0.0761], ["Se", 0.6421, 0.5159, 0.01], ["Se", 0.6435, 0.5164, 0.143], ["W", 0.9763, 0.3496, 0.0765], ["Se", 0.6441, 0.0161, 0.0107], ["Se", 0.6435, 0.016, 0.1434], ["Hf", 0.184, 0.0162, 0.603], ["Hf", 0.8486, 0.4449, 0.3879], ["O", 0.1068, 0.088, 0.5431], ["Hf", 0.1078, 0.243, 0.7023], ["O", 0.1101, 0.7963, 0.8026], ["N", 0.8764, 0.9296, 0.4811], ["O", 0.8933, 0.7899, 0.2901], ["Hf", 0.8954, 0.9851, 0.5589], ["O", 0.842, 0.4892, 0.7214], ["Hf", 0.6322, 0.1196, 0.3635], ["O", 0.6615, 0.0081, 0.7695], ["Hf", 0.4002, 0.3226, 0.5367], ["O", 0.8895, 0.3111, 0.6573], ["Hf", 0.0261, 0.7324, 0.3173], ["O", 0.1673, 0.1297, 0.6587], ["Hf", 0.5442, 0.0777, 0.511], ["O", 0.4842, 0.6278, 0.6214], ["O", 0.1495, 0.6383, 0.4858], ["N", 0.5293, 0.4764, 0.4821], ["N", 0.3084, 0.9972, 0.6675], ["O", 0.3743, 0.1391, 0.5697], ["O", 0.9417, 0.1119, 0.2963], ["O", 0.7322, 0.8817, 0.6113], ["Hf", 0.2685, 0.7716, 0.5356], ["Hf", 0.9939, 0.2304, 0.3608], ["N", 0.5904, 0.1283, 0.8901], ["O", 0.6621, 0.7768, 0.3063], ["O", 0.0828, 0.4333, 0.5617], ["O", 0.0547, 0.5509, 0.7798], ["O", 0.831, 0.2651, 0.3517], ["O", 0.5484, 0.4928, 0.2731], ["Hf", 0.6442, 0.336, 0.7294], ["N", 0.494, 0.2836, 0.6701], ["O", 0.5852, 0.4872, 0.7282], ["O", 0.0207, 0.0617, 0.3828], ["Hf", 0.7386, 0.4597, 0.5182], ["O", 0.1715, 0.3723, 0.3304], ["O", 0.2875, 0.2243, 0.2685], ["Hf", 0.9126, 0.7599, 0.4512], ["Hf", 0.4973, 0.3324, 0.424], ["O", 0.4427, 0.9428, 0.5795], ["O", 0.291, 0.7205, 0.7331], ["O", 0.0421, 0.2454, 0.4467], ["O", 0.0366, 0.714, 0.3965], ["Hf", 0.6155, 0.6318, 0.7785], ["Hf", 0.5022, 0.1263, 0.6306], ["O", 0.1885, 0.9256, 0.3381], ["Hf", 0.3824, 0.4227, 0.3159], ["O", 0.1473, 0.8176, 0.5831], ["Hf", 0.8598, 0.9344, 0.3313], ["O", 0.7342, 0.2588, 0.7816], ["O", 0.4147, 0.6992, 0.5292], ["O", 0.0307, 0.4515, 0.4], ["O", 0.7562, 0.6511, 0.6415], ["O", 0.6436, 0.173, 0.688], ["O", 0.9503, 0.8095, 0.7149], ["Hf", 0.3433, 0.1093, 0.3202], ["O", 0.5522, 0.7617, 0.4286], ["O", 0.8703, 0.3753, 0.4971], ["O", 0.1105, 0.921, 0.4532], ["O", 0.2696, 0.515, 0.4269], ["O", 0.3566, 0.9258, 0.4825], ["O", 0.593, 0.4298, 0.5759], ["O", 0.3579, 0.2617, 0.3625], ["O", 0.513, 0.9553, 0.319], ["O", 0.7866, 0.6496, 0.8079], ["Hf", 0.4343, 0.585, 0.47], ["Hf", 0.5372, 0.8217, 0.5946], ["O", 0.4719, 0.6725, 0.7998], ["N", 0.7294, 0.9874, 0.3725], ["O", 0.6374, 0.9505, 0.5262], ["Hf", 0.5524, 0.4944, 0.6432], ["O", 0.2833, 0.4289, 0.5199], ["Hf", 0.2353, 0.7323, 0.8104], ["Hf", 0.8262, 0.8588, 0.6792], ["Hf", 0.565, 0.0975, 0.8113], ["O", 0.8552, 0.4874, 0.588], ["Hf", 0.0995, 0.0984, 0.4592], ["Hf", 0.696, 0.6214, 0.3222], ["N", 0.241, 0.2602, 0.7515], ["O", 0.3068, 0.2192, 0.4656], ["O", 0.5646, 0.2671, 0.4906], ["O", 0.4115, 0.0689, 0.3891], ["Hf", 0.7084, 0.9392, 0.4516], ["Hf", 0.3256, 0.1655, 0.7174], ["O", 0.7999, 0.5421, 0.4435], ["O", 0.169, 0.4338, 0.6671], ["O", 0.065, 0.6602, 0.6699], ["O", 0.4192, 0.9015, 0.8058], ["Hf", 0.5272, 0.8068, 0.3483], ["Hf", 0.8016, 0.1653, 0.7236], ["Hf", 0.2061, 0.5686, 0.3544], ["O", 0.3882, 0.6088, 0.3216], ["O", 0.8998, 0.0622, 0.6999], ["Hf", 0.9291, 0.6815, 0.6074], ["O", 0.22, 0.6517, 0.8802], ["O", 0.5363, 0.1843, 0.2931], ["Hf", 0.9376, 0.6747, 0.7639], ["O", 0.6484, 0.3105, 0.388], ["Hf", 0.2493, 0.881, 0.4117], ["O", 0.8333, 0.5501, 0.3275], ["O", 0.9685, 0.8907, 0.6114], ["O", 0.1378, 0.8433, 0.2421], ["O", 0.2846, 0.686, 0.6078], ["O", 0.9024, 0.1555, 0.5664], ["O", 0.4754, 0.1905, 0.7738], ["N", 0.6602, 0.7733, 0.7254], ["O", 0.9877, 0.3072, 0.7468], ["Hf", 0.0206, 0.4723, 0.6988], ["Hf", 0.0965, 0.4358, 0.4782], ["Hf", 0.8765, 0.3112, 0.5752], ["O", 0.535, 0.5064, 0.3741], ["O", 0.4903, 0.8696, 0.6693], ["O", 0.1076, 0.6189, 0.302], ["Hf", 0.5117, 0.8215, 0.7472], ["O", 0.3193, 0.7625, 0.3825], ["Hf", 0.2731, 0.803, 0.6647], ["O", 0.3535, 0.3758, 0.6096], ["O", 0.866, 0.6776, 0.5296], ["O", 0.6384, 0.0822, 0.4437], ["O", 0.8088, 0.7635, 0.3887], ["Hf", 0.276, 0.4995, 0.5957], ["O", 0.661, 0.1975, 0.5739], ["H", 0.194, 0.1942, 0.2602], ["H", 0.0767, 0.8466, 0.2161], ["H", 0.5827, 0.2784, 0.2824], ["H", 0.1855, 0.8041, 0.2241], ["H", 0.2545, 0.5988, 0.8959], ["H", 0.0109, 0.4696, 0.8012], ["H", 0.5331, 0.0578, 0.9175], ["H", 0.6602, 0.2123, 0.9093]]}, "definitions": "The barrier for holes is the channel's valence edge less the insulator's, and that for electrons is the insulator's conduction edge less the channel's. By our own rule, the glass's valence edge passes over one filled level for every 20 anions, which in oxides usually puts it 0.2 to 0.7 eV under the highest, and with nitrogen can put it further. Its conduction edge passes over up to as many empty levels that are spread over fewer than ten atoms.", "run_times": ["r²SCAN and HSE06 on the channel in our DFT code, 2 runs (3 to 12 atoms): 24 to 45 s each on 16 vCPUs (AMD EPYC, Intel Xeon).", "melt, quench and vibrations of the glass with PET-MAD, 6 runs (99 atoms): 1,754 to 2,446 s each on 4 vCPUs (AMD EPYC).", "r²SCAN relaxation of the glass in our DFT code, 6 runs (99 atoms): 129 to 827 s each on 16 vCPUs (AMD EPYC, Intel Xeon).", "levels of the glass in our DFT code, once with HSE06 and twice with dielectric-dependent PBE0, 6 runs (99 atoms): 423 to 873 s each on 16 vCPUs (AMD EPYC, Intel Xeon).", "melt and quench of the film with PET-MAD, 16 runs (131 atoms): 1,026 to 1,591 s each on 4 vCPUs (AMD EPYC, Intel Xeon).", "relaxation of the sheet on the film with PET-MAD and D3, 16 runs (167 atoms): 331 to 886 s each on 4 vCPUs (AMD EPYC).", "r²SCAN+rVV10 relaxation of the stack in our DFT code, 16 runs (167 atoms): 111 to 296 s each on 16 vCPUs (AMD EPYC, Intel Xeon)."]}